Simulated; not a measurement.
{"formula": "ZrCuZn", "space_group": "P6_3/mmc", "property": "relaxed structure and formation energy", "method": {"name": "r²SCAN", "program": "dft", "known_error": "On alloys and other crystals with few anions or none in our tests, it missed measured formation enthalpies by 0.05 eV per atom and volumes by 1.5% on average. Its competing phases and elements may have used any of our builds. Put on one zero, their energies agreed within 0.13 meV per atom in nine of ten, but about one magnetic run in fifty ended in another state."}, "notes": ["The hull is built from a list of measured and predicted phases of these elements, in the same method. Most of those were relaxed by a learned potential and then loosely by DFT, which in a few left the potential's cell as it was.", "In our tests the cohesive energies of 22 transition metals missed by 0.4 eV per atom on average, and a compound carries its elements' errors in proportion.", "The states at the Fermi level are averaged over about 0.1 eV.", "The formation energy is relative to ω-Zr (lower in r²SCAN than its usual form), fcc Cu and hcp Zn."], "caution": "Some of these results are doubtful; see the notes after them.", "values": {"formation_energy_eV_per_atom": -0.245, "energy_above_hull_meV_per_atom": 41, "cohesive_energy_eV_per_atom": 3.93, "band_gap_eV": 0.0, "states_at_fermi_level_per_eV_per_atom": 0.54, "unenhanced_sommerfeld_coefficient_mJ_per_K2_per_mol_of_atoms": 1.27, "density_g_per_cm3": 7.71, "volume_Å3_per_atom": 15.81, "magnetic_order": "none", "dimensions_of_bonding": 3, "is_polar": false, "nearest_neighbours_Å": {"Cu–Zn": 2.53, "Zr–Zr": 2.85}, "neighbours": {"Zr": "2 Zr at 2.85 Å, 6 Cu at 2.90 Å and 6 Zn at 2.90 Å", "Cu": "5 Zn (3 at 2.53 and 2 at 2.85 Å) and 6 Zr at 2.90 Å", "Zn": "5 Cu (3 at 2.53 and 2 at 2.85 Å) and 6 Zr at 2.90 Å"}, "shortest_distances_of_other_pairs_Å": {"Cu–Cu": 3.81, "Zn–Zn": 3.81}, "lowest_mixture_of_other_formulas": [{"formula": "Zr3Cu2Zn4", "space_group": "P-6", "share_of_atoms": 0.75, "formation_energy_eV_per_atom": -0.321, "structure_is_from": "our own calculations"}, {"formula": "Zr3Cu8", "space_group": "Pnma", "share_of_atoms": 0.141, "formation_energy_eV_per_atom": -0.181, "structure_is_from": "the Materials Project"}, {"formula": "Zr7Cu10", "space_group": "Cmce", "share_of_atoms": 0.109, "formation_energy_eV_per_atom": -0.183, "structure_is_from": "the Materials Project"}], "energy_above_that_mixture_meV_per_atom": 41}, "structure": {"cell": {"a": 4.382, "c": 5.704}, "sites": [["Zr", "2a", 0, 0, 0], ["Cu", "2c", "1/3", "2/3", 0.25], ["Zn", "2d", "1/3", "2/3", 0.75]], "relaxed_in": "r²SCAN", "before_relaxation": {"source": "a calculated one from the Alexandria database", "space_group": "P6_3/mmc", "cell": {"a": 4.44, "c": 5.707}, "sites": [["Zr", "2a", 0, 0, 0], ["Cu", "2c", "1/3", "2/3", 0.25], ["Zn", "2d", "1/3", "2/3", 0.75]]}}, "notes_on_the_results": {"notes": ["DFT reaches this structure both by itself and after a learned potential has taken the relaxation's first steps. No distortion of lower symmetry was looked for, except any that an order of spins or orbitals brings, so the crystal may be unstable against one.", "Another structure of this formula, one from Alexandria in space group P-62m, lies 37 meV per atom below the crystal. That structure has a formation energy of −0.282 eV per atom and 16.1 Å³ per atom, and is listed with 9 atoms in its primitive cell. On its own mesh of k-points, that structure's gap is zero in r²SCAN.", "No lower state came from starting with parallel or opposed spins."]}, "run_times": {"relaxation_and_ground_state": ["The learned potential PET-MAD, first guess at the structure, which DFT may not use (6 atoms): 11 s on 4 vCPUs (AMD EPYC).", "r²SCAN single point, 12 runs: from 5 s (6 atoms, 384 k-points, light settings) to 53 s (12 atoms, 192 k-points, spin-polarised, light settings) on 4 vCPUs, summing to 3.5 min.", "r²SCAN relaxation, 3 runs (6 atoms): from 11 s (567 k-points, 6 steps) to 25 s (486 k-points, 6 steps) on 4 vCPUs, summing to 51 s.", "r²SCAN single point with band energies (6 atoms, 567 k-points, bands at 201 k-points): 20 s on 4 vCPUs (Intel Xeon).", "Together these used 19 vCPU-minutes."]}}